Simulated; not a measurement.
{"formula": "CsAm2Cl8", "space_group": "C2/m", "property": "orbital make-up of the electronic states", "method": {"name": "r²SCAN+rVV10, with Löwdin's projections of the states", "program": "our DFT code", "known_error": "In our tests on 61 crystals, our DFT code and VASP agreed within 0.05 eV on a centre and 1 point on a share nine times in ten, but another choice of orbitals often changes a share by 10 to 60% of itself, and typically moves a centre by 0.1 eV, or by 0.3 for an early metal's d and 0.7 for a metal's p."}, "notes": ["Our DFT code projects the states on free atoms' orbitals, made orthogonal by Löwdin's method, and our own script averages over energy, so counts and shares are approximate.", "A shell's centre is the mean energy of the middle 80% of its filled states, over all its element's atoms, and its marks are the means around their 10% and 90% points. Its count includes its share of the bonds, so a formally empty shell has one too.", "Energies are from the Fermi level, and states are counted down to −12 eV, or −17 for Cs 5p, Am 6d and Cl 3p. A shell may have gaps between its marks, so its centre is a mean and needn't be a level. Weight in a distant band can pull a mark far out, and the centre too.", "In reality the 5f states of Am are much changed by spin–orbit coupling and by correlation, which are left out, so their figures are only a rough guide.", "Densities of states are of both spins, and are converged to about 5%, except beside narrow peaks and in dips. Those at the Fermi level are averaged over about 0.1 eV, so beside a steep edge they take in its tail.", "The empty d shell of Cs isn't projected on, though those of Ca, Sr and Ba are. So the other atoms' figures take in part of that weight, and can read up to about a fifth higher than they would beside one of those three.", "The rest of the states lies in shells that aren't named, such as most elements' outer s, or in no orbital, as between the atoms. Most metals' empty p shells aren't projected on, so their neighbours' counts and shares take in part of that weight.", "The d shell of Am is wide enough to take in part of the neighbours' states, so its weight in the filled states and at the Fermi level can be too high.", "These states are calculated without spin–orbit coupling, which would split Cs 5p.", "The remaining notes are on the crystal's structure and ground state.", "Nearly all the compounds of Am from which the hull is built are copies of like elements' compounds, so a missing competing phase is likelier than usual.", "A partly filled 5f shell has several states in r²SCAN, and a calculation can end in one that is up to 0.1 eV per atom above the lowest, with another gap and another ranking of the magnetic orders. In our tests against measurement, r²SCAN bound trivalent americium too weakly, by about 0.8 eV for each Am atom, and tetravalent by 0.4. So it can make americium divalent where it really isn't.", "r²SCAN+rVV10 can give a metal moments that are too large, or that the real one lacks, and can choose the wrong order."], "caution": "The crystal's structure or ground state is in some doubt; see the notes after the results.", "values": {"filled_shells": {"Cs 5p": {"electrons_per_atom": 6.0, "centre_eV": -6.21, "lower_mark_eV": -6.3, "upper_mark_eV": -5.4}, "Am 6d": {"electrons_per_atom": 1.9, "centre_eV": null, "lower_mark_eV": null, "upper_mark_eV": -1.7}, "Am 5f": {"electrons_per_atom": 6.1, "centre_eV": -0.94, "lower_mark_eV": -2.1, "upper_mark_eV": -0.2}, "Cl 3p": {"electrons_per_atom": 5.3, "centre_eV": -2.04, "lower_mark_eV": -3.5, "upper_mark_eV": -0.8}}, "states_at_the_fermi_level_per_eV_per_atom": 0.63, "mean_states_per_eV_per_atom_in_ranges_from_the_fermi_level": {"−1.5 to 0 eV": 1.56, "−0.3 to 0 eV": 0.9, "0 to 0.3 eV": 0.3, "0 to 1.5 eV": 0.18}, "shares_at_the_fermi_level_percent": {"Am 5f": 62, "Cl 3p": 36, "the rest": 1}, "states_at_the_fermi_level_per_eV_per_atom_of_its_element": {"Am 6d": 0.017, "Am 5f": 2.14, "Cl 3p": 0.31}}, "structure": {"cell": {"a": 8.479, "b": 12.936, "c": 5.379, "beta": 99.24}, "sites": [["Cs", "2a", 0, 0, 0], ["Am", "4h", 0, 0.323, 0.5], ["Cl", "4g", 0, 0.2666, 0], ["Cl", "4i", 0.4063, 0, 0.2226], ["Cl", "8j", 0.1912, 0.1391, 0.5689]], "relaxed_in": "r²SCAN+rVV10", "starting_structure": "a guess, made by putting other elements into another crystal's structure, with its cell estimated from like compounds, by learned potentials and a fit to DFT's volumes"}, "ground_state": {"method": "r²SCAN+rVV10", "program": "our DFT code", "energy_above_hull_meV_per_atom": 16, "magnetic_order": "ferromagnetic"}, "notes_on_the_results": {"notes": ["Part of Am 6d lies far down, among the s bands, which pull its lower mark down to −14.2 eV, and can pull its centre too, which comes out at −5.66 eV, so neither is given as a value.", "Within 1.5 eV of the Fermi level the density of states, per eV and atom and averaged over about 0.1 eV, is highest (2.18) at −0.85 eV. Within 1.5 eV of the Fermi level it is lowest (0.000) at the upper end of that range.", "The remaining notes are on the crystal's structure and ground state.", "The ground state's moments on americium are the spins alone, without the orbital moments that spin–orbit coupling brings. The real moments on americium, and their order, may be quite different, or they may vanish.", "r²SCAN puts the filled 5f levels of americium too high and the empty ones too low, which can close a gap, and then makes its magnetic order unreliable. Such salts are usually insulators, so the real crystal may well have a gap.", "Spin–orbit coupling takes the ground state's density of states at the Fermi level from 0.63 to 0.83 per eV per atom. So large a change may come from a sharp peak, and is then unreliable."]}, "run_times": {"this_property": ["Our DFT code, r²SCAN+rVV10 single point with density of states (11 atoms, 175 k-points, 1,300-point k-mesh for the density of states, spin-polarised): 3.3 min on 16 vCPUs (Intel Xeon)."]}}